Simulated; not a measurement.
{"formula": "YNi2Zn9", "space_group": "I4_1/amd", "property": "plasma frequency and Fermi velocity", "method": {"name": "r²SCAN", "program": "The DFT code and BoltzTraP2 26.3.1", "known_error": "In our tests on 28 metals, its plasma frequencies missed the measured ones by 13% in the median and were mostly too high, most of all in the magnets Fe and FeSn, at 1.7 and 2.6 times the measured."}, "notes": ["BoltzTraP2 interpolated the bands from 2905 irreducible k-points. The sums over the Fermi surface are at 300 K, without spin–orbit coupling. The plasma frequency is Drude's, unscreened. All electrons are taken to have one mean free path λ, which isn't calculated. Correlations that make electrons heavier are left out."], "structure": {"origin_choice": 2, "cell": {"a": 10.221, "c": 6.641}, "sites": [["Y", "4a", 0, 0.75, 0.125], ["Ni", "8d", 0, 0, 0.5], ["Zn", "4b", 0, 0.25, 0.375], ["Zn", "32i", 0.1217, 0.0462, 0.1856]], "relaxed_in": "r²SCAN", "starting_structure": "a calculated one from the Alexandria database"}, "values": {"plasma_frequency_eV": 3.12, "rms_fermi_velocity_1e5_m_per_s": 3.05, "resistivity_times_mean_free_path_1e-16_ohm_m2": 17.5, "lowest_plasma_frequency_eV": 2.92, "highest_plasma_frequency_eV": 3.22, "resistivity_times_mean_free_path_along_best_axis_1e-16_ohm_m2": 16.7, "resistivity_times_mean_free_path_along_worst_axis_1e-16_ohm_m2": 19.4}, "ground_state": {"method": "r²SCAN", "program": "dft", "energy_above_hull_meV_per_atom": 25, "magnetic_order": "none"}, "notes_on_the_results": {"notes": ["The plasma frequency is 3.22 eV in the ab plane and 2.92 along c, with a root mean square of 3.12. On their own k-mesh, these sums have 0.58 states per eV and atom at the Fermi level.", "The resistivity times λ is 16.7 × 10⁻¹⁶ Ω m² in the ab plane and 19.4 along c, with a harmonic mean of 17.5."]}, "run_times": {"this_property": ["r²SCAN single point with band energies, 13 runs (24 atoms, 160 k-points): from 14 s (bands at 36 k-points) to 2.6 min (bands at 1,060 k-points) on 16 vCPUs (AMD EPYC), summing to 16 min.", "BoltzTraP2, band interpolation and Boltzmann transport, 6 runs (24 atoms, 10 bands): from 3 s (36 irreducible k-points) to 81 s (2,905 irreducible k-points) on 4 vCPUs (AMD EPYC), summing to 1.9 min.", "Together these used 4.4 vCPU-hours."]}}